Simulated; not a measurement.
{"material": "amorphous SiO₂/largely crystalline HfO₂ with an oxide layer of 50% Pr and 50% Zr", "family": "dipole layers between amorphous silica and largely crystalline hafnia", "design": {"dopant": "Zr", "codopant": "Pr", "share": 50}, "added_cations_1e14_per_cm2": {"Pr": 3.63, "Zr": 3.63}, "method": "Learned potentials made this structure. NEP89 quenched the two films, and PET-MAD relaxed them, and then, with every mass set to 25 u, melted the middle of the stack at 5000 K, held it at 3200 K for 4.5 ps, cooled it to 1400 K in 9 ps and then to 100 K, and relaxed it. r²SCAN in our DFT code at 500 eV (PAW, Γ point, dipole correction) then relaxed it for up to 12 steps, towards 0.12 eV/Å. Atoms tagged 0 stayed where the potentials put them, and those tagged 2 moved as one body. The undoped stacks' and crystalline oxides' values were calculated beforehand in our DFT code, with the same PAW files. A threshold shift is the vacuum step of a blank, which is the same stack with a layer of HfO₂, less this stack's. The learned potential is poor for open 4f shells, so it melted La in place of Pr, and only the DFT relaxation tells the two apart. There Pr is trivalent, with its 4f electrons held in the core, so their levels are left out of the gap.", "check_against_measurements": "This method missed its check: for six elements, differences between mean shifts were 0.32 V off, where 0.25 was allowed and predicting no change gives 0.44. That supports a large change's direction, and not its size. The other quantities are unchecked. No measured shift was compared for Pr. No measured shift was compared for Zr.", "limits": "There is no silicon channel, gate metal or fixed charge, and the layer was put at the interface by hand. The potentials have no explicit long-range electrostatics. PET-MAD's energies favour large dipoles more than r²SCAN's do, so it probably exaggerates differences between layers. The slab's free faces can set its gap. The melt's height is fixed by an assumed volume for each oxide, which the added thickness mostly repeats.", "note": "This is one small glass. Its step scatters from glass to glass by 0.6 to 1.2 V, depending on the layer, so only the mean of many is a prediction. A state's shares are as our DFT code divides it among the atoms, and another division would give other shares.", "caution": "Some of these results are doubtful; see the notes after them.", "zero_of_the_shifts": "The blank only adds HfO₂ to HfO₂, which should shift nothing, yet its vacuum step lies 0.26 ± 0.05 V from that of the stack with no layer, for an unknown cause. So the zero of these shifts is unsure by about that much, and those from the blank were mostly more negative than the measured ones.", "threshold_shift_of_all_cells_V": {"mean": -0.477, "standard_error": 0.066, "cells": 127, "mean_from_the_stack_with_no_layer": -0.214}, "r2SCAN": {"vacuum_step_hafnia_less_silica_eV": -0.473, "slab_gap_eV": 3.552, "highest_filled_state_shares": {"O": 0.95, "Si": 0.0, "Hf": 0.05, "Pr": 0.0, "Zr": 0.0}, "lowest_empty_state_shares": {"O": 0.52, "Si": 0.03, "Hf": 0.07, "Pr": 0.25, "Zr": 0.13}, "threshold_shift_V": -0.618, "largest_force_left_eV_per_angstrom": 0.098, "dopants": {"Pr": {"effective_coordination_number": 5.37, "oxygen_bond_angstrom": 2.424, "share_of_its_oxygens_on_Si": 0.4, "share_of_its_oxygens_on_Hf": 0.65}, "Zr": {"effective_coordination_number": 5.44, "oxygen_bond_angstrom": 2.077, "share_of_its_oxygens_on_Si": 0.1, "share_of_its_oxygens_on_Hf": 0.81}}, "Si_O_Si_bridges": 44, "oxygens_on_one_Si": 8, "O_O_bonds": 0}, "structure_from_the_learned_potentials": {"cell_angstrom": [10.5, 10.5, 30.0], "elements": "O O O Si O O Si Si O O O O O O Si O O Si Si O O O Si O O Si Si Si Si O O O Si Si O O O O O O O O O Si O Si O O O O O O Si Si Si O Si O Si O Si O O Si O Si Si O O O O O O O Hf Hf O O O Hf O O O Hf O Hf Hf O O O O Hf O Hf O O Hf O Hf O Hf O O Hf O Hf O O O O O O Hf O O O O Hf Hf Hf O O O O O Hf O Hf O O O Hf Hf Hf O O Hf O Hf O O O O O Pr Zr O O O O O O O Pr O Zr Zr O O O Pr Zr O Pr O O", "tags": "0101010001001100011110011111000000101000011100110011001110000000111100112121111221111222211111112111122221221222211122112221111212112112212211211111111111111111111111", "positions_angstrom": [[1.491, 1.993, 9.106], [2.487, 3.878, 10.879], [9.067, 2.102, 5.6], [4.795, 10.066, 13.342], [9.126, 8.83, 7.758], [1.434, 6.247, 11.522], [10.117, 4.784, 8.482], [3.852, 3.66, 6.769], [1.049, 8.034, 7.824], [6.073, 10.103, 12.338], [8.272, 7.332, 5.757], [5.706, 0.946, 8.327], [7.312, 2.165, 10.045], [0.19, 10.186, 9.177], [5.2, 6.271, 7.384], [8.322, 10.027, 5.562], [3.523, 3.583, 8.329], [0.543, 1.006, 9.983], [2.109, 3.774, 12.504], [0.475, 3.843, 12.679], [7.124, 7.725, 11.652], [2.605, 4.09, 5.857], [10.39, 8.672, 8.76], [1.35, 0.501, 11.288], [9.498, 6.14, 12.203], [8.436, 2.294, 11.222], [6.549, 9.088, 11.085], [9.56, 4.612, 12.787], [1.323, 4.971, 6.231], [8.034, 4.657, 5.954], [4.728, 7.453, 6.378], [4.507, 6.543, 8.831], [7.152, 0.854, 9.078], [3.943, 8.838, 6.674], [2.773, 8.05, 10.505], [4.949, 4.838, 6.679], [10.193, 5.017, 10.044], [9.481, 3.463, 7.778], [6.614, 1.457, 5.881], [8.233, 0.871, 7.859], [0.058, 4.29, 5.492], [5.231, 8.702, 10.232], [2.786, 4.522, 13.749], [4.018, 8.002, 9.488], [1.112, 4.947, 7.859], [1.286, 8.006, 6.212], [9.807, 1.88, 10.497], [3.621, 1.66, 10.463], [4.82, 10.1, 6.247], [6.773, 6.34, 7.645], [8.101, 1.409, 12.516], [10.178, 7.732, 10.074], [9.26, 3.594, 6.161], [5.319, 1.043, 6.737], [2.813, 2.848, 9.623], [10.387, 6.12, 18.289], [2.805, 1.017, 11.729], [9.29, 6.03, 7.842], [9.034, 8.709, 6.133], [0.013, 8.662, 5.484], [8.076, 6.075, 6.761], [2.578, 8.879, 5.823], [1.52, 6.485, 5.734], [8.101, 0.973, 6.236], [7.375, 10.056, 10.04], [2.52, 7.378, 11.964], [10.45, 6.384, 10.913], [1.784, 8.203, 13.162], [3.565, 8.89, 8.253], [4.25, 2.17, 6.341], [3.931, 6.754, 12.472], [6.324, 0.08, 16.483], [6.965, 5.397, 23.81], [8.722, 1.119, 18.442], [4.252, 5.634, 23.91], [4.635, 9.21, 20.293], [9.069, 4.742, 14.31], [0.85, 0.047, 20.379], [4.729, 8.836, 14.348], [4.369, 1.732, 23.949], [8.276, 0.283, 23.952], [2.906, 8.699, 19.165], [7.738, 6.025, 19.154], [9.384, 7.68, 17.323], [5.404, 5.267, 18.298], [7.034, 7.325, 23.123], [1.47, 3.59, 22.341], [5.331, 7.347, 24.343], [0.05, 3.515, 23.929], [3.171, 0.303, 16.96], [0.847, 0.572, 15.207], [9.982, 1.564, 19.997], [3.495, 0.594, 19.735], [1.35, 3.911, 18.328], [8.532, 1.306, 21.49], [3.363, 9.509, 21.83], [9.627, 9.105, 23.745], [2.528, 3.628, 20.323], [4.087, 5.511, 20.064], [10.199, 3.666, 19.59], [6.85, 4.015, 18.915], [8.093, 8.083, 24.516], [8.38, 6.208, 21.979], [9.243, 5.134, 23.504], [5.76, 1.981, 22.516], [4.084, 2.392, 19.307], [2.783, 2.141, 22.868], [4.963, 5.422, 22.095], [7.911, 8.715, 18.21], [2.398, 5.047, 23.347], [3.047, 0.024, 24.109], [8.552, 9.038, 22.034], [6.454, 3.903, 22.362], [3.158, 3.072, 17.703], [2.642, 6.607, 20.96], [7.734, 3.97, 20.742], [10.326, 6.794, 23.989], [4.242, 8.961, 23.579], [6.315, 7.233, 18.16], [1.114, 9.098, 14.857], [4.7, 3.682, 24.424], [5.56, 0.042, 24.07], [8.088, 3.322, 23.408], [5.192, 7.237, 19.951], [0.51, 8.824, 18.104], [9.337, 5.575, 20.25], [5.95, 2.134, 18.489], [9.454, 1.826, 23.286], [0.758, 3.516, 16.442], [0.275, 0.377, 23.897], [7.776, 6.602, 16.591], [6.482, 2.016, 13.513], [6.896, 0.142, 22.444], [1.86, 10.354, 18.559], [5.366, 9.205, 18.35], [2.946, 7.375, 23.805], [1.756, 0.245, 22.376], [10.014, 8.235, 15.543], [1.362, 6.852, 22.598], [5.867, 8.796, 22.176], [0.445, 1.949, 21.826], [0.092, 5.023, 21.925], [0.904, 8.821, 22.712], [6.207, 0.044, 20.378], [3.769, 6.492, 14.9], [1.477, 7.259, 19.245], [8.019, 3.865, 17.277], [2.568, 8.372, 15.888], [7.358, 2.798, 15.05], [2.54, 5.632, 18.54], [8.482, 3.837, 11.81], [2.536, 2.182, 12.856], [0.13, 7.132, 20.683], [9.407, 2.113, 16.356], [5.771, 3.433, 12.495], [7.507, 4.906, 15.519], [4.631, 9.47, 16.389], [5.073, 7.451, 16.589], [5.973, 5.558, 14.423], [4.868, 0.936, 14.236], [6.045, 5.671, 12.097], [6.904, 0.185, 18.389], [5.19, 3.74, 20.37], [2.558, 2.148, 15.528], [3.484, 10.24, 12.412], [0.881, 1.693, 18.36]]}, "structure_after_r2SCAN": {"cell_angstrom": [10.5, 10.5, 30.0], "elements": "O O O Si O O Si Si O O O O O O Si O O Si Si O O O Si O O Si Si Si Si O O O Si Si O O O O O O O O O Si O Si O O O O O O Si Si Si O Si O Si O Si O O Si O Si Si O O O O O O O Hf Hf O O O Hf O O O Hf O Hf Hf O O O O Hf O Hf O O Hf O Hf O Hf O O Hf O Hf O O O O O O Hf O O O O Hf Hf Hf O O O O O Hf O Hf O O O Hf Hf Hf O O Hf O Hf O O O O O Pr Zr O O O O O O O Pr O Zr Zr O O O Pr Zr O Pr O O", "tags": "0101010001001100011110011111000000101000011100110011001110000000111100112121111221111222211111112111122221221222211122112221111212112112212211211111111111111111111111", "positions_angstrom": [[1.491, 1.993, 9.106], [2.61, 3.813, 10.874], [9.067, 2.102, 5.6], [4.859, 9.905, 13.216], [9.126, 8.83, 7.758], [1.513, 6.161, 11.397], [10.117, 4.784, 8.482], [3.852, 3.66, 6.769], [1.049, 8.034, 7.824], [6.188, 10.022, 12.281], [8.272, 7.332, 5.757], [5.706, 0.946, 8.327], [7.322, 2.152, 10.054], [0.198, 10.183, 9.16], [5.2, 6.271, 7.384], [8.322, 10.027, 5.562], [3.523, 3.583, 8.329], [0.558, 0.994, 9.976], [2.228, 3.664, 12.487], [0.592, 3.73, 12.577], [7.186, 7.61, 11.466], [2.605, 4.09, 5.857], [10.39, 8.672, 8.76], [1.38, 0.47, 11.263], [9.623, 6.075, 12.234], [8.473, 2.257, 11.216], [6.64, 9.014, 10.996], [9.699, 4.522, 12.757], [1.323, 4.971, 6.231], [8.034, 4.657, 5.954], [4.728, 7.453, 6.378], [4.507, 6.543, 8.831], [7.152, 0.854, 9.078], [3.943, 8.838, 6.674], [2.859, 8.027, 10.523], [4.949, 4.838, 6.679], [10.168, 5.004, 10.039], [9.481, 3.463, 7.778], [6.614, 1.457, 5.881], [8.233, 0.871, 7.859], [0.058, 4.29, 5.492], [5.287, 8.757, 10.153], [2.901, 4.413, 13.724], [4.068, 8.008, 9.478], [1.112, 4.947, 7.859], [1.286, 8.006, 6.212], [9.826, 1.885, 10.442], [3.654, 1.568, 10.369], [4.82, 10.1, 6.247], [6.773, 6.34, 7.645], [8.258, 1.304, 12.478], [10.203, 7.719, 10.077], [9.26, 3.594, 6.161], [5.319, 1.043, 6.737], [2.844, 2.798, 9.602], [10.736, 5.868, 18.087], [2.872, 0.924, 11.653], [9.29, 6.03, 7.842], [9.034, 8.709, 6.133], [0.013, 8.662, 5.484], [8.076, 6.075, 6.761], [2.578, 8.879, 5.823], [1.52, 6.485, 5.734], [8.101, 0.973, 6.236], [7.447, 10.036, 9.99], [2.689, 7.166, 11.882], [10.501, 6.359, 10.899], [2.113, 7.898, 13.211], [3.565, 8.89, 8.253], [4.25, 2.17, 6.341], [4.106, 6.46, 12.238], [6.665, -0.14, 16.233], [7.29, 5.194, 23.59], [9.029, 0.919, 18.229], [4.578, 5.431, 23.69], [4.945, 9.026, 20.086], [9.278, 4.545, 14.296], [1.153, -0.155, 20.158], [4.859, 8.61, 14.127], [4.695, 1.528, 23.73], [8.602, 0.079, 23.732], [3.205, 8.52, 18.971], [8.073, 5.863, 18.95], [9.662, 7.418, 17.192], [5.751, 5.065, 18.053], [7.36, 7.121, 22.904], [1.796, 3.387, 22.121], [5.656, 7.144, 24.123], [0.376, 3.311, 23.71], [3.501, 0.141, 16.81], [1.066, 0.345, 15.156], [10.302, 1.371, 19.787], [3.787, 0.416, 19.564], [1.656, 3.757, 18.127], [8.851, 1.113, 21.272], [3.674, 9.29, 21.617], [9.952, 8.901, 23.526], [2.85, 3.431, 20.087], [4.407, 5.314, 19.844], [10.531, 3.46, 19.397], [7.162, 3.807, 18.732], [8.419, 7.879, 24.297], [8.705, 6.004, 21.759], [9.568, 4.931, 23.284], [6.085, 1.778, 22.297], [4.382, 2.191, 19.078], [3.109, 1.938, 22.648], [5.288, 5.218, 21.876], [8.201, 8.528, 18.003], [2.724, 4.844, 23.127], [3.373, -0.18, 23.89], [8.877, 8.835, 21.815], [6.78, 3.7, 22.142], [3.467, 2.907, 17.48], [2.963, 6.4, 20.736], [8.065, 3.776, 20.532], [10.651, 6.591, 23.77], [4.568, 8.758, 23.36], [6.606, 7.056, 17.941], [1.353, 8.873, 14.834], [5.025, 3.478, 24.205], [5.886, -0.161, 23.85], [8.413, 3.118, 23.188], [5.483, 7.047, 19.718], [0.789, 8.618, 17.897], [9.663, 5.37, 20.045], [6.255, 1.938, 18.267], [9.78, 1.623, 23.067], [1.047, 3.338, 16.253], [0.6, 0.173, 23.677], [8.041, 6.401, 16.406], [6.612, 1.727, 13.533], [7.222, -0.062, 22.224], [2.14, 10.145, 18.356], [5.651, 9.046, 18.135], [3.271, 7.171, 23.586], [2.082, 0.042, 22.156], [10.272, 7.943, 15.404], [1.688, 6.648, 22.378], [6.193, 8.592, 21.957], [0.773, 1.745, 21.608], [0.419, 4.82, 21.708], [1.23, 8.617, 22.493], [6.521, -0.144, 20.159], [3.962, 6.391, 14.72], [1.806, 7.061, 19.027], [8.361, 3.683, 17.137], [2.815, 8.184, 15.866], [7.516, 2.599, 14.991], [2.882, 5.453, 18.312], [8.546, 3.805, 11.802], [2.662, 2.07, 12.811], [0.452, 6.93, 20.457], [9.718, 1.94, 16.207], [5.911, 3.131, 12.52], [7.671, 4.688, 15.437], [4.933, 9.314, 16.192], [5.375, 7.294, 16.372], [6.163, 5.402, 14.281], [4.896, 0.694, 14.228], [6.248, 5.447, 12.037], [7.212, -0.005, 18.174], [5.509, 3.536, 20.149], [2.81, 1.933, 15.414], [3.566, 10.128, 12.282], [1.179, 1.496, 18.134]]}, "notes_on_the_results": {"known_limit": "Where our DFT code holds a lanthanide's 4f shell in the core, it uses pslibrary's PAW files with an added f projector. That projector was set by agreement with VASP, so a repeat in VASP isn't wholly independent. "}, "run_times": ["melt and quench of 2 cells with the learned potential PET-MAD, 64 runs (166 atoms): 2,256 to 5,454 s each on 4 vCPUs (AMD EPYC, Intel Xeon).", "r²SCAN relaxation in our DFT code, 128 runs (166 atoms): 138 to 1,035 s each on 16 vCPUs (AMD EPYC, Intel Xeon).", "HSE06 single point in our DFT code, 4 runs (166 atoms): 427 to 1,024 s each on 16 vCPUs (AMD EPYC, Intel Xeon)."]}